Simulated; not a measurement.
{"formula": "IrTe8I5", "space_group": "P-1", "property": "spin–orbit splittings at the band edges", "method": {"name": "r²SCAN with spin–orbit coupling", "program": "dft", "known_error": "In our tests on 11 semiconductors with no atom heavier than tellurium, r²SCAN's split-off energies were typically 5% under the measured ones (in Carrier and Wei, arXiv:cond-mat/0403409), while its gaps are usually too narrow, and its spin splittings have had only one test against measurement (Sakano et al., arXiv:1205.3005)."}, "notes": ["The bands, and so the gap, were made self-consistent with spin–orbit coupling, with no atom moved.", "The crystal has an inversion, which with time reversal keeps every level twofold, so no band's spins are split.", "Coordinates of k are in the reciprocal axes of the conventional cell.", "The remaining notes are on the crystal's structure and ground state.", "With spin–orbit coupling a gap in r²SCAN+rVV10 is usually too narrow, so it needn't be nearer the real one than the gap without."], "caution": "The crystal's structure or ground state is in some doubt; see the notes after the results.", "values": {"r²SCAN_gap_without_the_coupling_eV": 1.06, "r²SCAN_gap_with_the_coupling_eV": 0.87, "valence_top_at": "near k = (−0.19, 0.19, 0.42)", "conduction_bottom_at": "zone-boundary point k = (0.5, 0, −0.5)", "valence_spin_splitting_meV": 0, "valence_spin_splitting_coefficient_α_eV_Å": 0, "conduction_spin_splitting_meV": 0, "conduction_spin_splitting_coefficient_α_eV_Å": 0}, "structure": {"cell": {"a": 9.714, "b": 10.201, "c": 11.39, "alpha": 102.44, "beta": 113.06, "gamma": 92.18}, "sites": [["Ir", "2i", 0.1955, 0.1294, 0.1093], ["Te", "2i", 0.0494, 0.8532, 0.2745], ["Te", "2i", 0.069, 0.9373, 0.879], ["Te", "2i", 0.0772, 0.3186, 0.9839], ["Te", "2i", 0.2167, 0.7228, 0.007], ["Te", "2i", 0.303, 0.3136, 0.3405], ["Te", "2i", 0.31, 0.9375, 0.2351], ["Te", "2i", 0.3903, 0.0259, 0.8199], ["Te", "2i", 0.454, 0.1813, 0.0807], ["I", "2i", 0.0289, 0.4442, 0.3082], ["I", "2i", 0.2102, 0.1312, 0.4966], ["I", "2i", 0.3091, 0.3687, 0.8653], ["I", "2i", 0.379, 0.7721, 0.5699], ["I", "2i", 0.4231, 0.5285, 0.2655]], "relaxed_in": "r²SCAN+rVV10", "starting_structure": "a calculated one from the Materials Project"}, "ground_state": {"method": "r²SCAN+rVV10", "program": "dft", "energy_above_hull_meV_per_atom": 5, "magnetic_order": "none"}, "notes_on_the_results": {"notes": ["Without the coupling, neither edge is a threefold level that lies clear of the other bands, so no split-off energy is given.", "The remaining notes are on the crystal's structure and ground state.", "The ground state's band edges weren't searched for again with spin–orbit coupling, so its gap with that may be too wide.", "In our tests on compounds of Rh, Ir, Pd, Pt or Au with oxygen or a halogen, so narrow a gap in r²SCAN+rVV10 was typically 45 to 65% narrower than HSE06's, which may itself be too wide."]}, "run_times": {"this_property": ["r²SCAN single point, 2 runs (28 atoms): 19 s (12 k-points) and 39 s (48 k-points) on 16 vCPUs (Intel Xeon).", "r²SCAN single point with band energies, 3 runs (28 atoms, 12 k-points): from 29 s (bands at 15 k-points) to 56 s (bands at 37 k-points) on 16 vCPUs (Intel Xeon), summing to 2.2 min.", "r²SCAN+SOC single point with band energies (28 atoms, 12 k-points, with a search for the band edges over many further k-points): 83 s on 16 vCPUs (Intel Xeon).", "Together these used 73 vCPU-minutes."]}}